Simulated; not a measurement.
{"material": "amorphous Sm₁O₁.₀₉N₀.₂₇ on monolayer MoSe₂", "family": "amorphous insulators on monolayer channels", "design": {"channel": "MoSe2", "host": "Sm", "guest": null, "share": 0.2, "nitrogen": 0.2}, "what": "one periodic stack of partly crystallised Sm₁O₁.₀₉N₀.₂₇ and monolayer MoSe₂, with two interfaces", "formula": "Mo12Sm48H8N14O55Se24", "method": "A stack is periodic, with one perfect trigonal prismatic sheet of 12 formula units between the two faces of a film of the insulator. The film was melted and quenched alone by the learned potential PET-MAD, with every mass set to 25 u, and four hydrogens on each face, which extra anions balance (two H₂O in an oxide). Restraints kept it within 21 Å, the anions apart, and each hydrogen on an anion near its face. That potential, with D3's dispersion, laid the sheet on the film and set the stack's height. Then r²SCAN+rVV10 relaxed its atoms for up to about eight steps at Γ, and r²SCAN at one other k-point lined up the sheet and the film's middle by the potentials at their atoms. The insulator's edges are medians over 6 cells of the glass alone, which PET-MAD quenched and r²SCAN relaxed. They are from PBE0 with 1/ε∞ of exact exchange, in one snapshot of PET-MAD's zero-point and 300 K vibrations. The sheet is cut from the 2H crystal, as r²SCAN+rVV10 relaxes that. Its edges are the free sheet's in HSE06, each moved as spin–orbit coupling moves r²SCAN's. The code is our DFT code, but for the crystal, the spin–orbit shifts and the glass's ε∞, which are VASP's.", "check_against_measurements": {"summary": "This method failed its check, against 20 barriers for holes by photoemission on MoS₂ and WS₂ of one or more layers. A change of insulator was 1.31 eV off (root mean square), where 0.5 was allowed and predicting no change gives 1.28. The values were 1.0 eV off, and the worst, one each of TiO₂ and ZnO, 2.5 eV. Three changes of channel on silica were 0.95 eV off, against 0.57. Six conduction edges by internal photoemission were from 0.4 eV too low to 1.4 eV too high. These figures are from before hydrogen was tethered to the anions in the melt. The channel's gap, which the barrier for electrons subtracts, is unchecked, as are the density, the permittivity and the bonds.", "properties": {}}, "known_limit": "Where our DFT code holds a lanthanide's 4f shell in the core, it uses pslibrary's PAW files with an added f projector. That projector was set by agreement with VASP, so a repeat in VASP isn't wholly independent.", "caveats": ["The barriers rest on the dipoles of the film's faces, which the potential and the assumed amount of hydrogen set, and the standard errors leave that out. The potential feels no long-range field, and nothing keeps a film unpolarised. So a stack's barriers are for the film's middle, between faces whose own can differ by 2 eV. An insulator that is grown on a sheet may meet it quite differently, and its screening of the sheet's gap isn't included.", "A stack has a gap if r²SCAN gives it over 0.3 eV at its one k-point. The others are averaged in, and the mean is unsound if they are the majority.", "The learned potential treated Sm as Y. DFT has Sm with its 4f shell in the core, so the edges leave out any 4f levels.", "By our own rule, a cell is partly crystallised if its cations' strongest Bragg peak is over half a perfect crystal's. Glassy ones have 0.15 to 0.4 of it, and some lie between.", "The hybrid's gaps of these glasses can miss those of real films by about 2 eV either way. Silica's is 9.9 eV against a measured 8.9 (Afanas'ev and Stesmans, 2000).", "The quick quench leaves defects in some films, such as molecules of water, or silicon with under four anions."], "this_stack": {"electron_barrier_ev": 2.261, "hole_barrier_ev": -0.66, "r2scan_gap_at_one_k_point_ev": 0.483}, "mean_of_all_stacks": {"electron_barrier_ev": null, "hole_barrier_ev": null, "percent_with_a_gap": 31.25}, "partly_crystallised": true, "strongest_bragg_peak_of_the_cations": 0.665, "closest_pair_across_without_hydrogen": {"atoms": "Se–O", "angstrom": 2.64}, "hydrogens_on_no_anion": 0, "quench_ps": 15.0, "structure_from_learned_potential": {"lattice_angstrom": [[11.46, 0.0, 0.0], [-5.73, 9.924, 0.0], [0.0, 0.0, 25.553]], "sites_fractional": [["Mo", 0.1501, 0.6484, 0.068], ["Se", 0.8211, 0.3187, 0.0041], ["Se", 0.8176, 0.3178, 0.1345], ["Mo", 0.3182, 0.9854, 0.0679], ["Se", 0.9848, 0.65, 0.0035], ["Se", 0.9862, 0.6515, 0.1332], ["Mo", 0.1532, 0.1509, 0.0692], ["Se", 0.8195, 0.817, 0.0038], ["Se", 0.821, 0.8179, 0.1341], ["Mo", 0.3192, 0.4854, 0.0694], ["Se", 0.9852, 0.1515, 0.0057], ["Se", 0.9863, 0.1496, 0.1343], ["Mo", 0.4879, 0.8184, 0.0676], ["Se", 0.15, 0.4802, 0.0053], ["Se", 0.1524, 0.4856, 0.1346], ["Mo", 0.4884, 0.3205, 0.0697], ["Se", 0.1528, 0.9857, 0.0032], ["Se", 0.1533, 0.9844, 0.1335], ["Mo", 0.6541, 0.6514, 0.0694], ["Se", 0.3216, 0.3196, 0.0052], ["Se", 0.32, 0.3192, 0.1337], ["Mo", 0.8202, 0.9833, 0.0687], ["Se", 0.4871, 0.6502, 0.0044], ["Se", 0.4869, 0.6535, 0.1334], ["Mo", 0.6551, 0.1518, 0.0683], ["Se", 0.3187, 0.8178, 0.0037], ["Se", 0.3175, 0.8171, 0.1311], ["Mo", 0.8187, 0.4843, 0.0691], ["Se", 0.4872, 0.1531, 0.004], ["Se", 0.4866, 0.1502, 0.1323], ["Mo", 0.9868, 0.8184, 0.0684], ["Se", 0.6529, 0.4846, 0.0044], ["Se", 0.6535, 0.4858, 0.135], ["Mo", 0.9847, 0.3171, 0.0705], ["Se", 0.6546, 0.9852, 0.0031], ["Se", 0.6551, 0.9851, 0.1321], ["N", 0.2392, 0.6898, 0.2855], ["O", 0.1143, 0.0705, 0.8271], ["O", 0.406, 0.9822, 0.8388], ["Sm", 0.3611, 0.1997, 0.6672], ["Sm", 0.2254, 0.3, 0.7601], ["Sm", 0.5588, 0.2785, 0.5666], ["Sm", 0.3518, 0.5705, 0.417], ["O", 0.6659, 0.1731, 0.5345], ["Sm", 0.0268, 0.5471, 0.4363], ["Sm", 0.2208, 0.9599, 0.5642], ["O", 0.7315, 0.6789, 0.5812], ["O", 0.4503, 0.0931, 0.4439], ["Sm", 0.2267, 0.9612, 0.7972], ["Sm", 0.4616, 0.4196, 0.3092], ["O", 0.2989, 0.6105, 0.9158], ["Sm", 0.2431, 0.6406, 0.557], ["O", 0.0049, 0.8643, 0.5399], ["O", 0.9859, 0.5225, 0.7526], ["O", 0.2196, 0.6283, 0.6683], ["O", 0.2338, 0.6296, 0.4725], ["Sm", 0.0243, 0.2435, 0.4305], ["N", 0.6845, 0.5545, 0.3314], ["Sm", 0.2715, 0.4449, 0.8731], ["Sm", 0.8793, 0.6066, 0.5585], ["O", 0.2171, 0.8285, 0.7327], ["O", 0.3305, 0.5073, 0.5669], ["O", 0.0191, 0.8875, 0.3124], ["Sm", 0.1387, 0.7915, 0.3292], ["O", 0.1324, 0.7317, 0.8347], ["N", 0.0258, 0.5288, 0.5736], ["Sm", 0.6632, 0.1827, 0.6826], ["O", 0.4927, 0.4121, 0.6129], ["N", 0.878, 0.6085, 0.4706], ["Sm", 0.6831, 0.5331, 0.426], ["N", 0.2159, 0.2873, 0.6632], ["N", 0.339, 0.865, 0.5458], ["Sm", 0.4739, 0.0701, 0.2495], ["O", 0.1321, 0.4169, 0.8092], ["Sm", 0.5407, 0.5593, 0.5398], ["Sm", 0.8489, 0.9075, 0.5745], ["Sm", 0.9738, 0.1614, 0.6627], ["Sm", 0.211, 0.2856, 0.5664], ["O", 0.7012, 0.5521, 0.7617], ["O", 0.1302, 0.4383, 0.3909], ["Sm", 0.5811, 0.9885, 0.7965], ["Sm", 0.4733, 0.1508, 0.3606], ["Sm", 0.5795, 0.3315, 0.784], ["O", 0.3065, 0.013, 0.3037], ["O", 0.6824, 0.3297, 0.3891], ["O", 0.774, 0.4476, 0.8457], ["O", 0.2098, 0.9711, 0.6466], ["O", 0.398, 0.5674, 0.3319], ["Sm", 0.7921, 0.094, 0.3276], ["O", 0.5729, 0.6411, 0.6896], ["Sm", 0.0172, 0.8502, 0.687], ["Sm", 0.2149, 0.626, 0.7645], ["O", 0.5539, 0.2779, 0.2823], ["Sm", 0.6781, 0.5298, 0.6662], ["N", 0.3548, 0.2601, 0.3715], ["N", 0.682, 0.2061, 0.7702], ["O", 0.2009, 0.2817, 0.4781], ["O", 0.9902, 0.1741, 0.5734], ["O", 0.4978, 0.8936, 0.2336], ["Sm", 0.9834, 0.8189, 0.4526], ["Sm", 0.8045, 0.7745, 0.3256], ["O", 0.5746, 0.3217, 0.6983], ["O", 0.1451, 0.2428, 0.8992], ["Sm", 0.6604, 0.8532, 0.4373], ["O", 0.8969, 0.3023, 0.6837], ["Sm", 0.9952, 0.517, 0.6614], ["O", 0.7703, 0.0788, 0.4138], ["O", 0.8102, 0.0887, 0.837], ["O", 0.5328, 0.9575, 0.7131], ["Sm", 0.5662, 0.9659, 0.5699], ["Sm", 0.9153, 0.6292, 0.7995], ["O", 0.4186, 0.4251, 0.8179], ["Sm", 0.9058, 0.9824, 0.7901], ["Sm", 0.6573, 0.865, 0.6815], ["O", 0.9864, 0.5592, 0.3459], ["N", 0.8859, 0.9329, 0.6624], ["O", 0.9101, 0.6513, 0.656], ["Sm", 0.4692, 0.7879, 0.3149], ["Sm", 0.1649, 0.113, 0.322], ["O", 0.804, 0.7869, 0.4108], ["O", 0.2528, 0.2849, 0.2656], ["N", 0.4595, 0.7962, 0.4034], ["Sm", 0.3658, 0.2393, 0.461], ["O", 0.6843, 0.8944, 0.523], ["N", 0.5589, 0.3962, 0.4963], ["O", 0.4757, 0.7818, 0.6254], ["Sm", 0.3661, 0.5396, 0.6562], ["Sm", 0.3107, 0.779, 0.879], ["Sm", 0.7008, 0.2069, 0.4505], ["Sm", 0.7684, 0.4164, 0.3141], ["O", 0.731, 0.0551, 0.6306], ["Sm", 0.1054, 0.4709, 0.3096], ["Sm", 0.3485, 0.8695, 0.6659], ["O", 0.9804, 0.8395, 0.7717], ["O", 0.9948, 0.1714, 0.7498], ["O", 0.4078, 0.733, 0.813], ["Sm", 0.8872, 0.3034, 0.5572], ["O", 0.6956, 0.8772, 0.3161], ["N", 0.8894, 0.3067, 0.2837], ["O", 0.5745, 0.0503, 0.3176], ["O", 0.6872, 0.8587, 0.7695], ["O", 0.3293, 0.1678, 0.7516], ["O", 0.0033, 0.1396, 0.3537], ["O", 0.3322, 0.5227, 0.7389], ["Sm", 0.3403, 0.8598, 0.4532], ["O", 0.5459, 0.6214, 0.4566], ["O", 0.3176, 0.1711, 0.55], ["Sm", 0.9081, 0.3026, 0.7778], ["O", 0.4798, 0.0946, 0.6267], ["O", 0.7539, 0.4043, 0.6049], ["Sm", 0.5344, 0.6253, 0.7762], ["N", 0.1491, 0.8093, 0.4156], ["N", 0.915, 0.3319, 0.4727], ["H", 0.2384, 0.2811, 0.2283], ["H", 0.879, 0.2836, 0.2444], ["H", 0.2512, 0.7136, 0.2465], ["H", 0.4695, 0.837, 0.2031], ["H", 0.8321, 0.1121, 0.8733], ["H", 0.132, 0.132, 0.8575], ["H", 0.1187, 0.193, 0.9314], ["H", 0.7751, 0.4186, 0.8809]]}, "structure_after_r2scan": {"lattice_angstrom": [[11.46, 0.0, 0.0], [-5.73, 9.924, 0.0], [0.0, 0.0, 25.553]], "sites_fractional": [["Mo", 0.1518, 0.7104, 0.0728], ["Se", 0.8243, 0.3828, 0.0078], ["Se", 0.819, 0.3799, 0.1389], ["Mo", 0.3201, 0.0484, 0.071], ["Se", 0.9874, 0.7135, 0.0077], ["Se", 0.9883, 0.7137, 0.1385], ["Mo", 0.1571, 0.2143, 0.073], ["Se", 0.8239, 0.8819, 0.0077], ["Se", 0.8237, 0.8814, 0.1389], ["Mo", 0.322, 0.5483, 0.0729], ["Se", 0.9888, 0.2162, 0.0101], ["Se", 0.9901, 0.2134, 0.1387], ["Mo", 0.4921, 0.8818, 0.0718], ["Se", 0.1524, 0.5435, 0.0085], ["Se", 0.1549, 0.5466, 0.1388], ["Mo", 0.4904, 0.3834, 0.0725], ["Se", 0.1535, 0.0481, 0.0069], ["Se", 0.1572, 0.048, 0.1382], ["Mo", 0.6578, 0.7151, 0.0734], ["Se", 0.3231, 0.383, 0.0082], ["Se", 0.3249, 0.3834, 0.1376], ["Mo", 0.823, 0.0475, 0.0732], ["Se", 0.4908, 0.7132, 0.008], ["Se", 0.49, 0.7143, 0.1367], ["Mo", 0.6567, 0.2149, 0.0713], ["Se", 0.3206, 0.8786, 0.0076], ["Se", 0.3215, 0.881, 0.135], ["Mo", 0.8214, 0.5473, 0.0732], ["Se", 0.489, 0.2162, 0.0065], ["Se", 0.4886, 0.2149, 0.1353], ["Mo", 0.9904, 0.8817, 0.0732], ["Se", 0.6563, 0.5491, 0.0076], ["Se", 0.6556, 0.5478, 0.1387], ["Mo", 0.9868, 0.3808, 0.0748], ["Se", 0.6587, 0.0484, 0.0064], ["Se", 0.6572, 0.0494, 0.1366], ["N", 0.2493, 0.6843, 0.263], ["O", 0.1295, 0.0763, 0.8377], ["O", 0.4126, 0.9728, 0.8518], ["Sm", 0.3577, 0.1778, 0.6701], ["Sm", 0.2231, 0.2789, 0.7677], ["Sm", 0.5555, 0.2553, 0.5647], ["Sm", 0.343, 0.5409, 0.4063], ["O", 0.6638, 0.1467, 0.5315], ["Sm", 0.0202, 0.5294, 0.4198], ["Sm", 0.2189, 0.9359, 0.5643], ["O", 0.7313, 0.651, 0.5847], ["O", 0.4516, 0.0838, 0.4359], ["Sm", 0.228, 0.9471, 0.8089], ["Sm", 0.4652, 0.4141, 0.2931], ["O", 0.318, 0.5943, 0.9291], ["Sm", 0.2358, 0.6123, 0.5454], ["O", 0.0007, 0.8345, 0.5376], ["O", 0.9845, 0.5117, 0.76], ["O", 0.2199, 0.609, 0.6789], ["O", 0.2239, 0.6062, 0.4592], ["Sm", 0.0191, 0.2189, 0.4269], ["N", 0.686, 0.5489, 0.3171], ["Sm", 0.2751, 0.4227, 0.8824], ["Sm", 0.8771, 0.5808, 0.5513], ["O", 0.2222, 0.8177, 0.7425], ["O", 0.3342, 0.4922, 0.5659], ["O", 0.0284, 0.8781, 0.2864], ["Sm", 0.1408, 0.7782, 0.3127], ["O", 0.1376, 0.7157, 0.8471], ["N", 0.0266, 0.5077, 0.5752], ["Sm", 0.6636, 0.1659, 0.684], ["O", 0.4859, 0.3884, 0.6118], ["N", 0.8811, 0.5986, 0.4614], ["Sm", 0.6845, 0.522, 0.4142], ["N", 0.2139, 0.2685, 0.6679], ["N", 0.3363, 0.8416, 0.5374], ["Sm", 0.4745, 0.0582, 0.2366], ["O", 0.133, 0.4003, 0.8198], ["Sm", 0.5467, 0.5558, 0.5355], ["Sm", 0.8517, 0.8869, 0.5764], ["Sm", 0.9737, 0.1419, 0.6675], ["Sm", 0.2163, 0.2674, 0.5654], ["O", 0.6991, 0.5311, 0.7797], ["O", 0.1153, 0.4017, 0.3777], ["Sm", 0.5817, 0.9699, 0.8046], ["Sm", 0.4828, 0.1458, 0.3508], ["Sm", 0.5644, 0.3009, 0.7903], ["O", 0.3114, 0.0077, 0.2929], ["O", 0.7031, 0.3266, 0.3758], ["O", 0.8205, 0.4004, 0.8557], ["O", 0.2063, 0.9454, 0.6499], ["O", 0.3736, 0.5455, 0.3175], ["Sm", 0.7952, 0.0854, 0.3199], ["O", 0.574, 0.6192, 0.6968], ["Sm", 0.0189, 0.8289, 0.6973], ["Sm", 0.2164, 0.6098, 0.773], ["O", 0.5573, 0.2713, 0.2677], ["Sm", 0.6794, 0.5122, 0.6643], ["N", 0.3676, 0.2655, 0.3614], ["N", 0.6746, 0.1835, 0.7748], ["O", 0.2052, 0.2753, 0.4749], ["O", 0.9904, 0.1434, 0.5728], ["O", 0.5008, 0.875, 0.2184], ["Sm", 0.9865, 0.8146, 0.4461], ["Sm", 0.817, 0.7763, 0.3135], ["O", 0.5712, 0.3051, 0.703], ["O", 0.1424, 0.2194, 0.9182], ["Sm", 0.657, 0.8341, 0.4327], ["O", 0.8953, 0.2825, 0.6924], ["Sm", 0.9935, 0.4967, 0.6647], ["O", 0.7661, 0.066, 0.4092], ["O", 0.8131, 0.0771, 0.8527], ["O", 0.5334, 0.9374, 0.7182], ["Sm", 0.5606, 0.9363, 0.5681], ["Sm", 0.9132, 0.6062, 0.8145], ["O", 0.419, 0.3979, 0.8283], ["Sm", 0.9056, 0.9673, 0.8048], ["Sm", 0.6607, 0.8457, 0.6865], ["O", 0.9992, 0.5472, 0.3282], ["N", 0.8883, 0.9105, 0.6666], ["O", 0.9118, 0.6354, 0.6591], ["Sm", 0.475, 0.7754, 0.3033], ["Sm", 0.1644, 0.1007, 0.3113], ["O", 0.802, 0.7706, 0.4008], ["O", 0.2129, 0.2856, 0.2591], ["N", 0.4578, 0.777, 0.3936], ["Sm", 0.3728, 0.2327, 0.4547], ["O", 0.6687, 0.8411, 0.5226], ["N", 0.5732, 0.3836, 0.4923], ["O", 0.476, 0.7592, 0.6289], ["Sm", 0.3639, 0.523, 0.6596], ["Sm", 0.3187, 0.7663, 0.8915], ["Sm", 0.7017, 0.2023, 0.4465], ["Sm", 0.7806, 0.4131, 0.297], ["O", 0.735, 0.036, 0.6297], ["Sm", 0.1287, 0.4529, 0.2921], ["Sm", 0.3457, 0.8465, 0.6705], ["O", 0.9856, 0.8258, 0.7869], ["O", 0.9895, 0.1482, 0.7579], ["O", 0.4104, 0.7126, 0.8251], ["Sm", 0.8854, 0.275, 0.5577], ["O", 0.7009, 0.8724, 0.2965], ["N", 0.8982, 0.2884, 0.2679], ["O", 0.576, 0.0369, 0.3059], ["O", 0.689, 0.8436, 0.7781], ["O", 0.3318, 0.1484, 0.7578], ["O", 0.989, 0.082, 0.3536], ["O", 0.3351, 0.503, 0.7471], ["Sm", 0.3379, 0.8464, 0.443], ["O", 0.54, 0.5961, 0.4475], ["O", 0.3177, 0.1491, 0.5439], ["Sm", 0.902, 0.2897, 0.7887], ["O", 0.4725, 0.0653, 0.6254], ["O", 0.7522, 0.3733, 0.6096], ["Sm", 0.5402, 0.6065, 0.7857], ["N", 0.1438, 0.7954, 0.4022], ["N", 0.9198, 0.3207, 0.4716], ["H", 0.1831, 0.2643, 0.2233], ["H", 0.8791, 0.2449, 0.2314], ["H", 0.2072, 0.6891, 0.2286], ["H", 0.4089, 0.8008, 0.2156], ["H", 0.8219, 0.1108, 0.8879], ["H", 0.1443, 0.1259, 0.8711], ["H", 0.0464, 0.1667, 0.9203], ["H", 0.8004, 0.3625, 0.8903]]}, "definitions": "The barrier for holes is the channel's valence edge less the insulator's, and that for electrons is the insulator's conduction edge less the channel's. By our own rule, the glass's valence edge passes over one filled level for every 20 anions, which in oxides usually puts it 0.2 to 0.7 eV under the highest, and with nitrogen can put it further. Its conduction edge passes over up to as many empty levels that are spread over fewer than ten atoms.", "notes_on_the_results": {"why_null": "Most of this design's stacks have no gap, so charge can cross their interfaces and pin the line-up. The mean barriers are left null, as are those of each stack with no gap."}, "run_times": ["r²SCAN and HSE06 on the channel in our DFT code, 2 runs (3 to 12 atoms): 10 to 58 s each on 16 vCPUs (AMD EPYC).", "melt, quench and vibrations of the glass with PET-MAD, 6 runs (97 atoms): 1,543 to 2,017 s each on 4 vCPUs (AMD EPYC).", "r²SCAN relaxation of the glass in our DFT code, 6 runs (97 atoms): 235 to 1,047 s each on 16 vCPUs (AMD EPYC, Intel Xeon).", "levels of the glass in our DFT code, once with HSE06 and twice with dielectric-dependent PBE0, 6 runs (97 atoms): 273 to 784 s each on 16 vCPUs (AMD EPYC, Intel Xeon).", "melt and quench of the film with PET-MAD, 16 runs (125 atoms): 688 to 2,457 s each on 4 vCPUs (AMD EPYC, Intel Xeon).", "relaxation of the sheet on the film with PET-MAD and D3, 16 runs (161 atoms): 268 to 718 s each on 4 vCPUs (AMD EPYC).", "r²SCAN+rVV10 relaxation of the stack in our DFT code, 16 runs (161 atoms): 120 to 409 s each on 16 vCPUs (AMD EPYC, Intel Xeon)."]}